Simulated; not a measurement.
{"material": "Pmmn Cu₃Al(100) on Fm-3m Rh(110)", "family": "joints between two conductors", "design": {"substrate": "Rh", "film": "Cu3Al", "fit": 1}, "method": "One abrupt interface between two stoichiometric slabs in vacuum, at 0 K, with the film strained to the substrate. Indices are on the axes of each space group's standard setting. Each crystal was relaxed beforehand in r²SCAN+rVV10 in VASP. The learned potential PET-MAD ranked its faces and endings, and with D3 chose the arrangement, and but for magnetic metals and some other magnets set the film's thinning and inner displacements and each slab's far face, which DFT holds as they are. r²SCAN+rVV10 in our DFT code (PAW, 480 eV, dipole correction) relaxed up to 6 Å on each side of the interface, and the same atoms of each slab alone, for up to three pairs of endings. The values are those of the pair with the highest work of separation less the cost of its two cuts, which is the potential's less what the bare slabs gain in DFT.", "check_against_measurements": {"summary": "The works were compared with published values for 30 pairs. The 6 pairs of solid elements, whose values rest on estimated surface energies, were 0.27 J/m² off (root mean square), but the 24 of a metal on a carbide, nitride or boride, mostly measured as liquid drops and then raised by 28% (the median by which the solid metals' calculated surface energies exceed their liquids' measured surface tensions), were 1.3 J/m² too high on average, and their differences hardly beat predicting none (1.15 against 1.26 J/m²). The work functions of 41 faces, nearly all of elements, were 0.31 eV off, and 0.11 eV too low on average. Works between other compounds, and the distance, are unchecked. About a fifth of the library was added after this comparison: most of its magnets, ordered alloys and semimetals, every crystal of over 24 atoms, and those with Pr, Nd or a noble gas.", "properties": {"work of separation": {"bar": "missed, with an error in a change of 1.18 J/m², against a bar of 0.45 and 1.44 for predicting no change", "least_change_taken_as_resolved": "1.45 J/m²"}, "contact potential": {"bar": "missed, with an error in a change of 0.41 eV, against a bar of 0.30 and 0.82 for predicting no change", "least_change_taken_as_resolved": "0.45 eV"}}}, "warnings": ["Nothing tests how far the two crystals would react in time, or whether this interface could be grown. Other faces, endings or oxygen contents can give very different values."], "substrate": {"formula": "Rh", "space_group": "Fm-3m", "lattice_lengths_A": [3.795, 3.795, 3.795], "face": "(110)", "cells_in_the_ending": 1, "outer_planes_before_relaxing": "Rh, Rh at 1.3 Å, Rh at 2.7 Å", "bare_work_function_eV": 4.54}, "film": {"formula": "Cu3Al", "space_group": "Pmmn", "lattice_lengths_A": [4.175, 5.096, 4.498], "face": "(100)", "cells_in_the_ending": 1, "outer_planes_before_relaxing": "Cu₃Al, Cu₃Al at 2.1 Å", "on_the_relaxed_bare_face": "each element's outermost atom lies at a depth of 0.0 Å for Al and 0.1 Å for Cu", "note": "The lattice lengths are the unstrained crystal's, and the bare levels the strained film's.", "bare_work_function_eV": 4.94}, "fit": "4 cells of Cu₃Al(100) on 9 of Rh(110), with [001] along [3-3-2], in 91.6 Å² and 177 atoms; the film is strained by +2.2% and −2.3% in the plane and +0.1% along its normal", "values": {"work_of_separation_J_per_m2": 3.99, "shortest_distance_across_A": 2.35, "contact_potential_eV": 0.4}, "standard_errors": {}, "definitions": {"work_of_separation_J_per_m2": "The energy to part the interface into two relaxed slabs, with the film still strained.", "shortest_distance_across_A": "The shortest distance between an atom of the substrate and one of the film.", "contact_potential_eV": "The film's work function less the substrate's, on the bare faces that join."}, "search": ["the learned potential PET-MAD, with D3's dispersion, relaxed 32 placings, and has a work of separation of 4.22 J/m² for this one", "Cu₃Al ends, before relaxing and in one cell of its face, in Cu₃Al, Cu₃Al at 2.1 Å"], "other_endings": [], "bonding": "shortest distance across 2.35 Å (Al–Rh, the film's atom first); contacts within 1.17 times their covalent radii and 0.7 Å of both atoms' shortest: Al–Rh 10.9 per nm² at 2.35–2.97 Å, Cu–Rh 26.2 per nm² at 2.43–3.02 Å", "structure": {"cell_A": [[8.049, 3.794, 0.0], [-8.049, 7.589, 0.0], [0.0, 0.0, 36.0]], "symbols": "Rh Rh Rh Rh Rh Rh Rh Rh Rh Rh Rh Rh Rh Rh Rh Rh Rh Rh Rh Rh Rh Rh Rh Rh Rh Rh Rh Rh Rh Rh Rh Rh Rh Rh Rh Rh Rh Rh Rh Rh Rh Rh Rh Rh Rh Rh Rh Rh Rh Rh Rh Rh Rh Rh Rh Rh Rh Rh Rh Rh Rh Rh Rh Rh Rh Rh Rh Rh Rh Rh Rh Rh Rh Rh Rh Rh Rh Rh Rh Rh Rh Cu Cu Cu Al Cu Cu Cu Al Cu Cu Cu Al Cu Cu Cu Al Cu Cu Cu Al Cu Cu Cu Al Cu Cu Cu Al Cu Cu Cu Al Cu Cu Cu Al Cu Cu Cu Al Cu Cu Cu Al Cu Cu Cu Al Cu Cu Cu Al Cu Cu Cu Al Cu Cu Cu Al Cu Cu Cu Al Cu Cu Cu Al Cu Cu Cu Al Cu Cu Cu Al Cu Cu Cu Al Cu Cu Cu Al Cu Cu Cu Al Cu Cu Cu Al Cu Cu Cu Al", "substrate_atoms": 81, "positions_from_the_learned_potential_A": [[-5.36, 7.59, 6.51], [-4.02, 9.49, 7.71], [-2.68, 7.59, 9.07], [-4.02, 9.49, 10.44], [-5.37, 7.59, 11.74], [4.02, 1.9, 13.09], [-5.37, 7.59, 14.44], [4.01, 1.9, 15.83], [-5.41, 7.5, 17.06], [-2.68, 3.79, 6.51], [-1.34, 5.69, 7.71], [0.0, 3.8, 9.07], [-1.34, 5.69, 10.44], [-2.68, 3.79, 11.74], [-1.34, 5.69, 13.07], [-2.67, 3.79, 14.4], [-1.34, 5.7, 15.77], [-2.6, 3.82, 17.02], [-2.68, 7.59, 6.51], [-1.34, 9.49, 7.71], [0.0, 7.59, 9.07], [-1.34, 9.49, 10.44], [-2.68, 7.59, 11.74], [-1.34, 9.49, 13.08], [-2.69, 7.6, 14.42], [-1.38, 9.5, 15.79], [-2.75, 7.55, 17.01], [-8.04, 7.59, 6.51], [1.34, 1.9, 7.71], [-5.36, 7.59, 9.07], [1.34, 1.9, 10.44], [0.0, 0.0, 11.74], [1.34, 1.9, 13.09], [-8.05, 7.59, 14.43], [1.35, 1.89, 15.84], [-0.01, 11.33, 17.08], [0.01, 3.79, 6.51], [1.34, 5.69, 7.71], [2.68, 3.8, 9.07], [1.34, 5.69, 10.44], [-0.0, 3.79, 11.74], [1.34, 5.69, 13.07], [0.0, 3.78, 14.42], [1.34, 5.71, 15.76], [0.07, 3.84, 17.02], [0.01, 7.59, 6.51], [1.34, 9.49, 7.71], [2.68, 7.59, 9.07], [1.34, 9.49, 10.44], [-0.0, 7.59, 11.74], [1.34, 9.49, 13.08], [-0.01, 7.59, 14.4], [1.31, 9.45, 15.77], [-0.07, 7.59, 17.02], [2.69, 3.79, 6.51], [4.03, 5.69, 7.71], [5.37, 3.8, 9.07], [4.03, 5.69, 10.44], [2.68, 3.79, 11.74], [4.03, 5.69, 13.08], [2.68, 3.79, 14.44], [4.06, 5.72, 15.78], [2.73, 3.88, 17.06], [2.69, 7.59, 6.51], [-4.02, 5.69, 7.71], [-2.68, 3.8, 9.07], [-4.02, 5.69, 10.44], [2.68, 7.59, 11.74], [-4.03, 5.69, 13.07], [2.69, 7.59, 14.43], [-4.02, 5.67, 15.76], [2.69, 7.59, 17.05], [5.37, 3.79, 6.51], [-1.34, 1.9, 7.71], [0.0, 0.0, 9.07], [-1.34, 1.9, 10.44], [5.37, 3.79, 11.74], [-1.34, 1.89, 13.09], [5.36, 3.8, 14.43], [-1.3, 1.88, 15.81], [5.37, 3.81, 17.08], [-2.04, 5.39, 29.39], [1.48, 2.78, 29.4], [0.47, 5.15, 29.4], [-1.04, 3.02, 29.49], [1.67, 4.22, 27.32], [0.15, 2.09, 27.32], [-0.84, 4.45, 27.32], [0.65, 6.59, 27.33], [-2.04, 5.38, 25.26], [1.48, 2.76, 25.26], [0.47, 5.14, 25.26], [-1.03, 3.01, 25.26], [1.64, 4.21, 23.17], [0.15, 2.1, 23.2], [-0.86, 4.47, 23.18], [0.68, 6.59, 23.15], [-2.1, 5.39, 21.11], [1.48, 2.69, 21.1], [0.4, 5.17, 21.08], [-1.02, 2.99, 21.09], [1.52, 4.14, 19.17], [0.13, 2.06, 18.89], [-1.06, 4.43, 19.1], [0.85, 6.48, 18.87], [-0.03, 0.64, 29.39], [-4.55, 5.63, 29.4], [-5.56, 8.0, 29.4], [0.98, 9.66, 29.49], [-4.37, 7.07, 27.32], [2.16, 8.74, 27.32], [-6.88, 7.3, 27.32], [2.67, 1.85, 27.33], [-0.03, 0.64, 25.26], [-4.56, 5.61, 25.26], [-5.57, 7.98, 25.26], [0.98, 9.65, 25.26], [-4.36, 7.06, 23.19], [2.16, 8.72, 23.17], [-6.88, 7.31, 23.2], [2.66, 1.85, 23.21], [-0.04, 0.67, 21.16], [-4.59, 5.62, 21.11], [-5.52, 7.99, 21.16], [0.96, 9.68, 21.12], [-4.2, 7.13, 19.17], [2.04, 9.04, 18.93], [-6.8, 7.48, 19.21], [2.69, 1.88, 18.59], [1.98, 7.28, 29.39], [5.51, 4.68, 29.4], [4.5, 7.05, 29.4], [2.99, 4.92, 29.49], [-2.36, 2.33, 27.32], [4.17, 3.99, 27.32], [3.18, 6.35, 27.32], [-3.37, 4.69, 27.33], [1.98, 7.28, 25.26], [5.51, 4.66, 25.26], [4.49, 7.03, 25.26], [2.99, 4.91, 25.26], [-2.36, 2.33, 23.18], [4.17, 3.99, 23.19], [3.19, 6.36, 23.16], [-3.38, 4.68, 23.17], [2.04, 7.31, 20.97], [5.48, 4.68, 21.13], [4.51, 7.02, 21.05], [2.94, 4.9, 21.14], [5.7, 5.98, 18.93], [4.12, 3.87, 19.22], [3.28, 6.08, 18.93], [-3.62, 4.7, 18.96], [4.0, 2.54, 29.39], [-0.53, 7.52, 29.4], [-1.54, 9.89, 29.4], [-3.05, 7.76, 29.49], [-0.35, 8.97, 27.32], [-1.87, 6.84, 27.32], [-2.85, 9.2, 27.32], [6.69, 3.74, 27.33], [4.0, 2.53, 25.26], [-0.53, 7.51, 25.26], [-1.55, 9.88, 25.26], [-3.04, 7.75, 25.26], [-0.36, 8.96, 23.19], [-1.83, 6.83, 23.18], [-2.86, 9.21, 23.2], [6.68, 3.74, 23.2], [3.99, 2.47, 21.14], [-0.45, 7.54, 21.08], [-1.56, 9.88, 21.12], [-2.96, 7.78, 21.14], [-0.39, 9.09, 18.98], [-1.67, 6.83, 19.09], [-2.84, 9.24, 18.94], [6.7, 3.75, 19.13]], "relaxed_positions_A": [[-5.36, 7.59, 6.51], [-4.02, 9.49, 7.71], [-2.68, 7.59, 9.07], [-4.02, 9.49, 10.44], [-5.37, 7.59, 11.74], [4.02, 1.9, 13.08], [-5.37, 7.59, 14.42], [4.01, 1.9, 15.79], [-5.4, 7.46, 17.04], [-2.68, 3.79, 6.51], [-1.34, 5.69, 7.71], [0.0, 3.8, 9.07], [-1.34, 5.69, 10.44], [-2.68, 3.79, 11.74], [-1.34, 5.69, 13.07], [-2.67, 3.79, 14.4], [-1.34, 5.7, 15.75], [-2.62, 3.8, 17.02], [-2.68, 7.59, 6.51], [-1.34, 9.49, 7.71], [0.0, 7.59, 9.07], [-1.34, 9.49, 10.44], [-2.68, 7.59, 11.74], [-1.35, 9.49, 13.07], [-2.69, 7.6, 14.41], [-1.38, 9.5, 15.76], [-2.74, 7.57, 17.01], [-8.04, 7.59, 6.51], [1.34, 1.9, 7.71], [-5.36, 7.59, 9.07], [1.34, 1.9, 10.44], [0.0, 0.0, 11.74], [1.34, 1.9, 13.08], [-8.05, 7.59, 14.42], [1.35, 1.89, 15.8], [0.0, 11.34, 17.08], [0.01, 3.79, 6.51], [1.34, 5.69, 7.71], [2.68, 3.8, 9.07], [1.34, 5.69, 10.44], [0.0, 3.79, 11.74], [1.34, 5.69, 13.07], [0.0, 3.79, 14.43], [1.33, 5.71, 15.74], [0.06, 3.83, 17.03], [0.01, 7.59, 6.51], [1.34, 9.49, 7.71], [2.68, 7.59, 9.07], [1.34, 9.49, 10.44], [0.0, 7.59, 11.74], [1.34, 9.49, 13.07], [-0.01, 7.59, 14.4], [1.31, 9.46, 15.73], [-0.06, 7.61, 17.02], [2.69, 3.79, 6.51], [4.03, 5.69, 7.71], [5.37, 3.8, 9.07], [4.03, 5.69, 10.44], [2.68, 3.79, 11.74], [4.03, 5.69, 13.07], [2.68, 3.8, 14.42], [4.06, 5.72, 15.75], [2.72, 3.9, 17.04], [2.69, 7.59, 6.51], [-4.02, 5.69, 7.71], [-2.68, 3.8, 9.07], [-4.02, 5.69, 10.44], [2.68, 7.59, 11.74], [-4.02, 5.69, 13.07], [2.69, 7.59, 14.42], [-4.01, 5.67, 15.74], [2.68, 7.59, 17.04], [5.37, 3.79, 6.51], [-1.34, 1.9, 7.71], [0.0, 0.0, 9.07], [-1.34, 1.9, 10.44], [5.37, 3.79, 11.74], [-1.34, 1.89, 13.08], [5.36, 3.8, 14.43], [-1.31, 1.88, 15.78], [5.36, 3.81, 17.08], [-2.05, 5.39, 29.44], [1.48, 2.79, 29.45], [0.47, 5.15, 29.46], [-1.04, 3.02, 29.54], [1.66, 4.23, 27.37], [0.14, 2.1, 27.38], [-0.85, 4.46, 27.38], [0.65, 6.59, 27.39], [-2.05, 5.38, 25.31], [1.47, 2.77, 25.31], [0.46, 5.14, 25.31], [-1.04, 3.01, 25.31], [1.64, 4.21, 23.2], [0.16, 2.1, 23.24], [-0.85, 4.46, 23.21], [0.7, 6.59, 23.18], [-2.1, 5.39, 21.13], [1.48, 2.69, 21.13], [0.39, 5.19, 21.08], [-1.03, 3.0, 21.12], [1.53, 4.12, 19.19], [0.13, 2.05, 18.91], [-1.05, 4.43, 19.11], [0.85, 6.46, 18.85], [-0.04, 0.65, 29.44], [-4.56, 5.63, 29.45], [-5.57, 8.0, 29.46], [0.97, 9.66, 29.54], [-4.38, 7.07, 27.37], [2.15, 8.74, 27.38], [-6.89, 7.3, 27.38], [2.66, 1.85, 27.39], [-0.04, 0.64, 25.31], [-4.56, 5.61, 25.31], [-5.58, 7.99, 25.31], [0.97, 9.66, 25.31], [-4.36, 7.05, 23.23], [2.17, 8.73, 23.21], [-6.87, 7.3, 23.23], [2.67, 1.85, 23.25], [-0.03, 0.67, 21.18], [-4.59, 5.62, 21.12], [-5.52, 8.01, 21.18], [0.95, 9.67, 21.15], [-4.22, 7.15, 19.18], [2.04, 9.0, 18.94], [-6.79, 7.46, 19.22], [2.69, 1.88, 18.45], [1.98, 7.29, 29.44], [5.5, 4.68, 29.45], [4.49, 7.05, 29.46], [2.98, 4.92, 29.54], [-2.37, 2.33, 27.37], [4.16, 4.0, 27.38], [3.18, 6.35, 27.38], [-3.38, 4.7, 27.39], [1.98, 7.28, 25.31], [5.5, 4.66, 25.31], [4.48, 7.04, 25.31], [2.99, 4.91, 25.31], [-2.36, 2.33, 23.22], [4.18, 3.99, 23.22], [3.2, 6.36, 23.2], [-3.37, 4.68, 23.2], [2.03, 7.31, 20.99], [5.48, 4.69, 21.14], [4.5, 7.03, 21.06], [2.93, 4.91, 21.16], [5.7, 5.99, 18.94], [4.1, 3.87, 19.23], [3.28, 6.1, 18.93], [-3.61, 4.73, 18.95], [3.99, 2.55, 29.44], [-0.54, 7.53, 29.45], [-1.55, 9.9, 29.46], [-3.06, 7.77, 29.54], [-0.35, 8.97, 27.37], [-1.87, 6.84, 27.38], [-2.86, 9.2, 27.38], [6.68, 3.75, 27.39], [3.99, 2.54, 25.31], [-0.54, 7.51, 25.31], [-1.55, 9.88, 25.31], [-3.05, 7.76, 25.31], [-0.36, 8.95, 23.23], [-1.82, 6.82, 23.22], [-2.85, 9.21, 23.25], [6.7, 3.75, 23.23], [3.99, 2.47, 21.17], [-0.46, 7.54, 21.09], [-1.57, 9.9, 21.15], [-2.97, 7.78, 21.17], [-0.39, 9.07, 19.01], [-1.69, 6.83, 19.09], [-2.84, 9.24, 18.97], [6.71, 3.74, 19.13]], "largest_force_eV_per_A": 0.017}, "run_times": ["structure search with the learned potential PET-MAD and D3 (177 atoms): 249 s on 16 vCPUs (AMD EPYC).", "r²SCAN+rVV10 relaxation of a slab in our DFT code, 3 runs (81 to 177 atoms): 24 to 564 s each on 16 vCPUs (AMD EPYC).", "r²SCAN+rVV10 single point of a slab in our DFT code (177 atoms): 597 s on 60 vCPUs (AMD EPYC).", "r²SCAN+rVV10 single point of a slab in our DFT code, 2 runs (81 to 96 atoms): 33 to 181 s each on 16 vCPUs (AMD EPYC)."]}